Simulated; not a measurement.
{"formula": "Tl3VBr7", "space_group": "C2", "property": "orbital make-up of the electronic states", "method": {"name": "r²SCAN+U+rVV10 (U = 1 eV on V), with Löwdin's projections of the states", "program": "our DFT code", "known_error": "In our tests on eleven compounds of Cr to Ni, VASP's U, which acts on other orbitals than our DFT code's, gave the d states 1 to 9 points more of the valence edge, in one made the lowest empty state another band's, and moved the d states' centre up by up to 0.4 eV and the anion's p down by up to 0.6 in the five where those were compared, while another choice of orbitals often changes a share by 10 to 60% of itself."}, "notes": ["Our DFT code projects the states on free atoms' orbitals, made orthogonal by Löwdin's method, and our own script averages over energy, so counts and shares are approximate.", "A shell's centre is the mean energy of the middle 80% of its filled states, over all its element's atoms, and its marks are the means around their 10% and 90% points. Its count includes its share of the bonds, so a formally empty shell has one too.", "Energies are from the Fermi level, and states are counted down to −17 eV. A shell may have gaps between its marks, so its centre is a mean and needn't be a level. Weight in a distant band can pull a mark far out, and the centre too.", "The U lowers the filled states of the shell that it acts on and raises the empty ones, so these figures depend on its size.", "Densities of states are of both spins, and are converged to about 5%, except beside narrow peaks and in dips. Those at the Fermi level are averaged over about 0.1 eV, so beside a steep edge they take in its tail.", "The rest of the states lies in shells that aren't named, such as most elements' outer s, or in no orbital, as between the atoms. Most metals' empty p shells aren't projected on, so their neighbours' counts and shares take in part of that weight.", "These states are calculated without spin–orbit coupling, which would split Br 4p and Tl 6p.", "The remaining notes are on the crystal's structure and ground state.", "r²SCAN+U+rVV10 can choose the wrong magnetic order, or give one to a crystal that really has none."], "caution": "The crystal's structure or ground state is in some doubt; see the notes after the results.", "structure": {"cell": {"a": 9.19, "b": 10.564, "c": 7.167, "beta": 102.05}, "sites": [["Tl", "2a", 0, 0, 0], ["Tl", "2a", 0, 0.448, 0], ["Tl", "2b", 0, 0.6835, 0.5], ["V", "2b", 0, 0.2319, 0.5], ["Br", "2a", 0, 0.7196, 0], ["Br", "4c", 0.1599, 0.2333, 0.2429], ["Br", "4c", 0.1665, 0.4046, 0.6785], ["Br", "4c", 0.1694, 0.0659, 0.676]], "relaxed_in": "r²SCAN+U+rVV10 (U = 1 eV on V)", "starting_structure": "a calculated one from the Alexandria database"}, "values": {"filled_shells": {"Tl 6s": {"electrons_per_atom": 1.8, "centre_eV": -4.38, "lower_mark_eV": -5.9, "upper_mark_eV": -0.9}, "Tl 6p": {"electrons_per_atom": 0.9, "centre_eV": null, "lower_mark_eV": null, "upper_mark_eV": -1.7}, "V 3d": {"electrons_per_atom": 3.5, "centre_eV": -2.42, "lower_mark_eV": -4.4, "upper_mark_eV": -0.8}, "Br 4p": {"electrons_per_atom": 5.3, "centre_eV": -2.55, "lower_mark_eV": -4.4, "upper_mark_eV": -1.2}}, "states_at_the_fermi_level_per_eV_per_atom": 0.11, "mean_states_per_eV_per_atom_in_ranges_from_the_fermi_level": {"−1.5 to 0 eV": 0.57, "−0.3 to 0 eV": 0.15, "0 to 0.3 eV": 0.29, "0 to 1.5 eV": 0.12}, "shares_at_the_fermi_level_percent": {"Br 4p": 58, "Tl 6s": 30, "V 3d": 7, "Tl 6p": 3, "the rest": 2}, "states_at_the_fermi_level_per_eV_per_atom_of_its_element": {"Tl 6s": 0.12, "Tl 6p": 0.011, "V 3d": 0.092, "Br 4p": 0.1}}, "ground_state": {"method": "r²SCAN+U+rVV10", "program": "our DFT code", "energy_above_hull_meV_per_atom": 63, "magnetic_order": "ferromagnetic", "kind_of_order_is_decided_in_this_method": false}, "notes_on_the_results": {"notes": ["Part of Tl 6p lies far down, among the s bands, which pull its lower mark down to −15.0 eV, and can pull its centre too, which comes out at −5.34 eV, so neither is given as a value.", "Within 1.5 eV of the Fermi level the density of states, per eV and atom and averaged over about 0.1 eV, is highest (1.50) at −1.45 eV. It stays above half of that from −2.58 to −1.02 eV, which reaches beyond those 1.5 eV. Unaveraged, it is under 0.002, as in a gap or a very light band, from about +0.72 to +1.47 eV.", "The remaining notes are on the crystal's structure and ground state.", "The crystal's relaxation moved far from the starting structure.", "The crystal's relaxation began in space group Cm with 11 atoms in the primitive cell, and didn't keep that symmetry.", "The magnetic order is undecided, since the lowest states are too close to rank with confidence.", "The electrons with a U may settle in several states, and this is the lowest that a search found in this cell.", "The crystal comes out as a metal with its U, which suits insulators: a U favours moments, and an order of charges or orbitals that would open a gap can be missed."]}, "run_times": {"this_property": ["Our DFT code, r²SCAN+U+rVV10 single point with density of states (11 atoms, 5×5×5 k-mesh, 10×10×10 k-mesh for the density of states, spin-polarised): 5.4 min on 16 vCPUs (Intel Xeon)."]}}